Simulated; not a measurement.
{"formula": "Fe4Co8Al3Si", "space_group": "R-3m", "property": "relaxed structure and formation energy", "method": {"name": "r²SCAN", "program": "dft", "known_error": "On magnetic metals in our tests, it missed measured formation enthalpies by 0.08 eV per atom and volumes by 2% on average. Its competing phases and elements may have used any of our builds. Put on one zero, their energies agreed within 0.13 meV per atom in nine of ten, but about one magnetic run in fifty ended in another state."}, "notes": ["A learned potential took the relaxation's first steps, and DFT finished it. No distortion of lower symmetry was looked for, except any that an order of spins or orbitals brings, so the crystal may be unstable against one.", "The hull is built from a list of measured and predicted phases of these elements, in the same method. Most of those were relaxed by a learned potential and then loosely by DFT, which in a few left the potential's cell as it was.", "In our tests the cohesive energies of 22 transition metals missed by 0.4 eV per atom on average, and a compound carries its elements' errors in proportion.", "The states at the Fermi level are averaged over about 0.1 eV.", "A label such as Fe1 counts that element's sites, in the structure's order.", "Our list of phases has no other structure of this formula, so none was compared.", "r²SCAN puts the magnetic metals Cr, Fe and Co too low in energy beside many of their compounds, so one that has been made can seem unstable, most of all where that element is among its competing phases. In our tests, the formation energies of CoSb, Co₂P, Zr₂Co, HfCo₂, FeGe, FeSi and Cr₃Si lay about 0.1 to 0.2 eV per atom above measured ones, but those of Pt's alloys with Cr or Fe (CrPt₃, FePt, FePt₃ and Fe₃Pt) lay about as far below.", "r²SCAN can give a metal moments that are too large, or that the real one lacks, and can choose the wrong order."], "structure": {"cell": {"a": 3.99, "c": 39.101}, "sites": [["Fe", "6c", 0, 0, 0.1248], ["Fe", "6c", 0, 0, 0.3752], ["Co", "6c", 0, 0, 0.0629], ["Co", "6c", 0, 0, 0.1863], ["Co", "6c", 0, 0, 0.3124], ["Co", "6c", 0, 0, 0.4393], ["Al", "3a", 0, 0, 0], ["Al", "6c", 0, 0, 0.2497], ["Si", "3b", 0, 0, 0.5]], "relaxed_in": "r²SCAN", "before_relaxation": {"source": "a guess, made by putting other elements into another crystal's structure, and relaxing or resizing it with learned potentials", "space_group": "R-3m", "cell": {"a": 3.987, "c": 39.077}, "sites": [["Fe", "6c", 0, 0, 0.1248], ["Fe", "6c", 0, 0, 0.3752], ["Co", "6c", 0, 0, 0.0629], ["Co", "6c", 0, 0, 0.1863], ["Co", "6c", 0, 0, 0.3124], ["Co", "6c", 0, 0, 0.4392], ["Al", "3a", 0, 0, 0], ["Al", "6c", 0, 0, 0.2496], ["Si", "3b", 0, 0, 0.5]]}}, "values": {"formation_energy_eV_per_atom": -0.412, "energy_above_hull_meV_per_atom": 0, "cohesive_energy_eV_per_atom": 4.91, "band_gap_eV": 0.0, "states_at_fermi_level_per_eV_per_atom": 0.17, "unenhanced_sommerfeld_coefficient_mJ_per_K2_per_mol_of_atoms": 0.41, "density_g_per_cm3": 7.43, "volume_Å3_per_atom": 11.23, "magnetic_order": "ferromagnetic", "kind_of_order_is_decided_in_this_method": true, "net_moment_μB_per_formula_unit": 21.0, "dimensions_of_bonding": 3, "is_polar": false, "nearest_neighbours_Å": {"Co–Si": 2.38, "Fe–Co": 2.4, "Co–Al": 2.44}, "neighbours": {"Fe1": "8 Co (1 at 2.40, 4 at 2.42 and 3 at 2.46 Å), 3 Al at 2.81 Å and 3 Si at 2.82 Å", "Fe2": "8 Co (3 at 2.44, 4 at 2.45 and 1 at 2.51 Å) and 6 Al (3 at 2.82 and 3 at 2.83 Å)", "Co1 and Co3": "4 Fe at 2.42 to 2.45 Å, 4 Al at 2.44 to 2.46 Å and 6 Co at 2.83 to 2.85 Å", "Co2": "4 Fe (1 at 2.40 and 3 at 2.46 Å), 3 Si at 2.43 Å, 1 Al at 2.48 Å and 6 Co (3 at 2.77 and 3 at 2.81 Å)", "Co4": "1 Si at 2.38 Å, 4 Fe (3 at 2.42 and 1 at 2.51 Å), 3 Al at 2.46 Å and 6 Co (3 at 2.81 and 3 at 2.85 Å)", "Al1 and Al2": "8 Co at 2.44 to 2.48 Å and 6 Fe at 2.81 to 2.83 Å", "Si": "8 Co (2 at 2.38 and 6 at 2.43 Å) and 6 Fe at 2.82 Å"}, "shortest_distances_of_other_pairs_Å": {"Fe–Fe": 3.98, "Al–Si": 3.98, "Al–Al": 3.99, "Si–Si": 3.99}, "lowest_mixture_of_other_formulas": [{"formula": "Co2FeAl", "space_group": "Fm-3m", "share_of_atoms": 0.5, "formation_energy_eV_per_atom": -0.393, "structure_is_from": "the Materials Project"}, {"formula": "Fe2Co4AlSi", "space_group": "R-3m", "share_of_atoms": 0.5, "formation_energy_eV_per_atom": -0.427, "structure_is_by_analogy": true}], "energy_above_that_mixture_meV_per_atom": -2}, "notes_on_the_results": {"notes": ["The formation energy is relative to ferromagnetic bcc Fe, ferromagnetic fcc Co (lower in r²SCAN than its usual form), fcc Al and diamond Si.", "The relaxed crystal is itself among the listed phases, one built by analogy with a form of Fe₄Co₈Ga₃Si."]}, "run_times": {"relaxation_and_ground_state": ["The learned potential PET-OMat, first guess at the structure, which DFT may not use (16 atoms): 16 s on 4 vCPUs (AMD EPYC).", "r²SCAN single point, 2 runs (16 atoms): 13 s (256 k-points, light settings) and 14 s (64 k-points, spin-polarised) on 4 vCPUs (AMD EPYC).", "r²SCAN single point, 56 runs (spin-polarised): from 8 s (16 atoms, 300 k-points, light settings) to 92 s (64 atoms, 100 k-points, light settings) on 16 vCPUs (AMD EPYC), summing to 20 min.", "r²SCAN relaxation, 6 runs (spin-polarised): from 14 s (16 atoms, 256 k-points, 5 steps) to 87 s (32 atoms, 120 k-points, 6 steps) on 16 vCPUs (AMD EPYC), summing to 3.0 min.", "r²SCAN single point with band energies, 2 runs (16 atoms, 1,352 k-points, spin-polarised): 41 s (bands at 9 k-points) and 59 s (bands at 140 k-points) on 16 vCPUs (AMD EPYC).", "Together these used 6.6 vCPU-hours."]}}